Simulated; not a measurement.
{"film": "amorphous TiSi₂O₆", "guest": "Os", "charge": "+2", "method": "Plane-wave PAW DFT in our DFT code, at Γ, in fixed periodic cells with one added atom of the guest. Many starts were proposed by a learned potential, and r²SCAN found every structure here, with a cutoff of 330 eV, coarse grids and a held total spin. Energies are single points at those structures, with a free spin and the program's search for lower electronic states, in r²SCAN, r²SCAN+rVV10 and PBEsol at 570 eV, and in HSE06 and DD-PBE0 at 510 eV. (The cutoffs are smooth, and the program's warnings quote their upper ends, 10% higher.) Another method may prefer another site, spin or path than r²SCAN's. DD-PBE0 is PBE0 with 1/ε∞ of exact exchange, here 0.37. A full shell with a wide gap was tested for a magnetic state only in r²SCAN. There is no spin–orbit coupling, and no thermal or zero-point term. A cell's highest filled and lowest empty Kohn–Sham levels are given where they lie at the guest, shifted for its images, which can put them outside the gap.", "cells": "The film is modelled by 5 periodic cells, with no surface, which were chosen from 8 for a low energy and a wide gap. They were quenched from the melt, with springs to keep hot anions from pairing: 3 by the learned potential NEP89, under 1 GPa, at a median of about 10 K/ps and 2 by the learned potential PET-MAD-S 1.6 at a median of about 300 K/ps. The learned potential PET-MAD-S 1.6 then annealed each briefly and kept whichever of 210 or more local disturbances lowered it, and r²SCAN+rVV10 relaxed it to zero stress. This record uses 2 of them.", "check_against_measurements": "This film and charge haven't been checked. In the method's main check, which it missed, singly charged ions' barriers in SiO₂ and As₂Se₃ were about a quarter too low. Six looser comparisons were from 56% too low to 31% too high, and four disputed or doubtful measurements were missed by factors of 2 to 9.", "known_errors": "Cells' barriers scatter by a median 21% of their mean. A missed chain leaves a barrier too high, and a missed site too low. Searched twice as hard from another seed, 11 barriers under 2.8 eV moved by a mean of 7% (37% at worst). Higher ones are usually too high: 11 moved by a mean of 12% (39% at worst), mostly downwards. The RPA, at r²SCAN's structures, differed from 113 full shells' barriers by a mean of 4%, and VASP's r²SCAN from 14 barriers by 1%. In cells four times as large, 9 barriers at charge +1 moved by a mean of 1.4%, and 3 other saddles weren't found again. Real films have rarer and deeper traps, and other defects, than a few small cells do.", "film_alone": {"atoms_in_a_cell": {"O": 72, "Si": 24, "Ti": 12}, "density_g_per_cm3": 2.47, "r²SCAN_permittivity_at_Γ_as_a_median_of_three_cells": {"static": 5.7, "optical": 2.7}, "gap_at_Γ_eV": {"r²SCAN": 3.78, "r²SCAN+rVV10": 3.78, "PBEsol": 3.38, "HSE06": 5.08, "DD-PBE0": 7.1}}, "definitions": "A cell's barrier is the highest top on the lowest chain of hops found that takes the guest from its lowest site to a site at least 10 Å away, and counts from the lowest site. The search, in r²SCAN, pulled the guest from the low sites in many directions, ran elastic bands between some of them, converged the saddles that mattered, and relaxed to both sides of each. The other methods were run only at the first site and r²SCAN's one or two highest tops, so they can miss their own highest. It's that atom's own barrier, with no field and no other defect. The charge is the whole cell's, and the barrier has no correction for its images. The film's strain energy is that of its atoms as they stand, with the guest taken away, over the untouched film. Its lasting change compares the last site with the first, each emptied and relaxed. Two of the film's atoms count as bonded up to 0.33 Å over their covalent radii's sum, unless both are Si, Ge, B or P and they share two or more N, O or C neighbours. A bond is listed as broken or made only if their distance also changes by over 0.5 Å, and a metal's contacts with metals, Si or Ge aren't listed.", "this_charge's_mean_energy_over_the_stablest_at_mid-gap_eV": {"r²SCAN": 0.0, "HSE06": 0.0}, "mean_barrier_eV": {"r²SCAN": 2.91, "r²SCAN+rVV10": 2.92, "PBEsol": 2.89, "HSE06": 2.9, "DD-PBE0": 2.98}, "methods_spread_percent_of_r²SCAN's": 3, "methods_agree_on_the_cells'_order": true, "rates": {"about": "log₁₀ of the rate a second of such a move, from each method's mean barrier, with an assumed prefactor of 10¹³ a second, no field, and the film and the charge unchanged. An error of 0.2 eV is 1.5 powers of ten at 400 °C.", "100 °C": {"r²SCAN": -26.3, "r²SCAN+rVV10": -26.4, "PBEsol": -26.0, "HSE06": -26.2, "DD-PBE0": -27.2, "r²SCAN's_slowest_and_fastest_cells": [-40.5, -12.2]}, "400 °C": {"r²SCAN": -8.8, "r²SCAN+rVV10": -8.9, "PBEsol": -8.6, "HSE06": -8.7, "DD-PBE0": -9.3, "r²SCAN's_slowest_and_fastest_cells": [-16.6, -1.0]}}, "by_cell": {"cell 1": {"search": "24 paths that a learned potential proposed, 1387 pulls (30 of them drawing together atoms of the film that had lost a bond) and 46 bands met 742 sites and 146 converged saddles, in 56,034 force calls, of which the last 7,206 gained little or nothing. It had gone on from a lower site that was found after it first ended.", "barrier_eV": {"r²SCAN": 3.96, "r²SCAN+rVV10": 3.98, "PBEsol": 3.95, "HSE06": 3.98, "DD-PBE0": 4.08}, "r²SCAN": {"lowest_site": {"film's_bonds_changed": {"broken": {"Si–O": 1, "Ti–O": 3}, "made": {"Ti–O": 3}}, "neighbours_Å": "O 1.96, O 1.98, O 2.03, O 2.06, O 2.10, O 2.16", "guest's_Bader_charge_e": 1.57, "cell's_moment_μB": 0, "highest_filled_level": {"over_the_film's_valence_edge_eV": 1.11, "share_on_the_guest": 0.58}, "film's_strain_energy_eV": 4.06, "atoms_within_3.6_Å_of_the_guest_xyz": "O -1.94 -0.29 0.07; O 0.03 -0.70 1.85; O 0.09 -1.96 -0.53; O -0.08 0.54 -1.98; O -0.18 1.94 0.77; O 2.16 0.11 0.07; Ti 1.81 -1.77 0.24; Ti -0.19 2.33 -1.14; Ti -0.26 0.20 3.30; Ti -3.17 0.11 1.19; Si 0.65 2.75 1.91; O -1.97 2.49 -1.25; Ti -1.11 -2.92 -1.59; Si 3.34 0.77 -0.88"}, "highest_top": {"distance_from_the_lowest_site_Å": 6.5, "film's_bonds_changed_since_then": {"broken": {"Ti–O": 4}, "made": {"Ti–O": 5}}, "neighbours_Å": "O 1.90, O 1.96, O 2.04, O 2.07", "guest's_Bader_charge_e": 1.38, "cell's_moment_μB": 0.0, "guest's_Hirshfeld_moment_μB": 0.07, "highest_filled_level": {"over_the_film's_valence_edge_eV": 1.09, "share_on_the_guest": 0.51}, "film's_strain_energy_eV": 4.19, "atoms_within_3.6_Å_of_the_guest_xyz": "O 0.18 -1.85 -0.38; O -0.52 1.44 -1.24; O 1.57 1.26 0.27; O -0.47 -0.43 1.98; Ti -0.43 -2.26 1.39; O 1.31 -0.16 -2.36; Ti 1.54 1.61 -1.67; Si -2.00 1.34 -2.01; Si 2.87 0.74 1.20; Si -1.03 0.75 3.01; O -2.16 1.50 2.16; O -2.23 -0.17 -2.58; Si 0.93 -3.20 -1.01; O 3.24 -0.83 1.11"}, "hops": [{"top_eV": 2.7, "neighbours_at_the_top_Å": "O 1.85, O 1.88, O 1.89, O 2.37", "next_site_eV": 0.77, "neighbours_there_Å": "O 2.03, O 2.08, O 2.10, O 2.12, O 2.13, O 2.15, Ti 2.51", "guest_moves_Å": 3.7, "film's_largest_move_Å": 1.5, "lesser_sites_passed": 9}, {"top_eV": 3.73, "neighbours_at_the_top_Å": "O 1.83, O 1.86, O 2.05, Si 2.29, O 2.65", "next_site_eV": 1.44, "neighbours_there_Å": "O 2.01, O 2.03, O 2.05, O 2.13, O 2.16, O 2.19, Ti 2.51, Ti 2.57", "guest_moves_Å": 1.5, "film's_largest_move_Å": 1.6, "lesser_sites_passed": 3}, {"top_eV": 3.37, "top_is": "the highest point of a pull or a band, as no saddle converged", "neighbours_at_the_top_Å": "O 1.91, O 2.00, O 2.06, O 2.06", "next_site_eV": 1.26, "neighbours_there_Å": "O 2.00, O 2.01, O 2.02, O 2.09, O 2.20, Ti 2.43", "guest_moves_Å": 6.7, "film's_largest_move_Å": 2.4, "lesser_sites_passed": 20}, {"top_eV": 3.22, "neighbours_at_the_top_Å": "O 1.85, O 1.97, O 2.05, O 2.51, Ti 2.53", "next_site_eV": 2.07, "neighbours_there_Å": "O 1.88, O 2.08, O 2.09, O 2.21, O 2.23, Ti 2.52", "guest_moves_Å": 3.5, "film's_largest_move_Å": 1.7, "lesser_sites_passed": 4}, {"top_eV": 3.96, "neighbours_at_the_top_Å": "O 1.90, O 1.96, O 2.04, O 2.07", "next_site_eV": 0.77, "neighbours_there_Å": "O 2.03, O 2.08, O 2.10, O 2.12, O 2.13, O 2.15, Ti 2.51", "guest_moves_Å": 3.3, "film's_largest_move_Å": 1.6, "lesser_sites_passed": 11}, {"top_eV": 2.52, "top_is": "the highest point of a pull or a band, as no saddle converged", "neighbours_at_the_top_Å": "O 2.00, O 2.04, O 2.04, O 2.10, O 2.31, Ti 2.57", "next_site_eV": 1.78, "neighbours_there_Å": "O 1.75, O 1.85, O 2.07", "guest_moves_Å": 2.2, "film's_largest_move_Å": 1.5, "lesser_sites_passed": 7}], "film's_bonds_changed_at_the_end": "none", "lasting_change_in_the_film_eV": 0.0}}, "cell 2": {"search": "11 paths that a learned potential proposed, 538 pulls and 23 bands met 267 sites and 80 converged saddles, in 20,110 force calls, of which the last 3,679 gained little or nothing. It had gone on from a lower site that was found after it first ended.", "barrier_eV": {"r²SCAN": 1.87, "r²SCAN+rVV10": 1.86, "PBEsol": 1.83, "HSE06": 1.82, "DD-PBE0": 1.89}, "r²SCAN": {"lowest_site": {"film's_bonds_changed": {"broken": {"Ti–O": 1}, "made": {"Ti–O": 2}}, "neighbours_Å": "O 1.91, O 2.02, O 2.03, O 2.10", "guest's_Bader_charge_e": 1.36, "cell's_moment_μB": 2.0, "guest's_Hirshfeld_moment_μB": 1.66, "highest_filled_level": {"over_the_film's_valence_edge_eV": 1.41, "share_on_the_guest": 0.75}, "film's_strain_energy_eV": 5.24, "atoms_within_3.6_Å_of_the_guest_xyz": "O 0.13 0.98 -1.63; O -0.31 -0.99 1.73; O 0.31 1.64 1.16; O -0.01 -1.86 -0.99; Ti 1.17 0.27 2.31; O -2.29 -1.44 0.08; Si -1.87 -1.56 1.65; O 2.21 -0.78 -1.96; Si 1.36 -2.13 -1.87; Si -0.06 3.20 0.75; Ti -1.85 -2.41 -1.44; O 2.74 -0.49 1.88; Ti 0.32 2.63 -2.29"}, "highest_top": {"distance_from_the_lowest_site_Å": 7.9, "film's_bonds_changed_since_then": {"broken": {"Ti–O": 1}, "made": {"Ti–O": 1}}, "neighbours_Å": "O 2.00, O 2.04, O 2.08, O 2.16, O 2.40, Ti 2.54", "guest's_Bader_charge_e": 1.23, "cell's_moment_μB": 2.0, "guest's_Hirshfeld_moment_μB": 1.56, "highest_filled_level": {"over_the_film's_valence_edge_eV": 0.41, "share_on_the_guest": 0.59}, "lowest_empty_level": {"over_the_film's_valence_edge_eV": 1.87, "share_on_the_guest": 0.48}, "film's_strain_energy_eV": 3.12, "atoms_within_3.6_Å_of_the_guest_xyz": "O 1.93 0.47 0.23; O 0.48 -0.35 -1.95; O -0.94 1.34 1.29; O -1.75 -1.11 0.60; O -1.91 0.47 -1.39; Ti -2.45 0.53 0.39; Si -1.12 -0.63 -2.39; Ti 1.82 1.25 -1.59; O 2.02 -2.09 -0.39; Si 2.72 -0.97 0.55; O -1.56 -2.16 -1.94; Ti -1.67 -2.97 0.15; O 2.52 -1.27 2.10; O 0.85 2.49 -2.42"}, "hops": [{"top_eV": 1.84, "neighbours_at_the_top_Å": "O 1.87, O 2.05, O 2.07", "next_site_eV": 0.7, "neighbours_there_Å": "O 1.87, O 1.99, O 2.10, O 2.24, Ti 2.62", "guest_moves_Å": 3.8, "film's_largest_move_Å": 1.5, "lesser_sites_passed": 6}, {"top_eV": 1.48, "neighbours_at_the_top_Å": "O 1.83, O 2.03, O 2.09, O 2.53", "next_site_eV": 0.95, "neighbours_there_Å": "O 1.83, O 1.97, O 2.04", "guest_moves_Å": 2.2, "film's_largest_move_Å": 0.9, "lesser_sites_passed": 4}, {"top_eV": 1.17, "neighbours_at_the_top_Å": "O 1.80, O 1.94", "next_site_eV": 0.64, "neighbours_there_Å": "O 1.97, O 2.02, O 2.06, O 2.17", "guest_moves_Å": 1.8, "film's_largest_move_Å": 1.7, "lesser_sites_passed": 5}, {"top_eV": 1.7, "neighbours_at_the_top_Å": "O 1.96, O 2.00, O 2.16, O 2.66", "next_site_eV": 0.89, "neighbours_there_Å": "O 1.97, O 2.02, O 2.05, O 2.16", "guest_moves_Å": 1.9, "film's_largest_move_Å": 0.9, "lesser_sites_passed": 2}, {"top_eV": 1.87, "neighbours_at_the_top_Å": "O 2.00, O 2.04, O 2.08, O 2.16, O 2.40, Ti 2.54", "next_site_eV": 0.72, "neighbours_there_Å": "O 1.97, O 1.98, O 1.98, O 2.00, Ti 2.56", "guest_moves_Å": 2.4, "film's_largest_move_Å": 0.9, "lesser_sites_passed": 3}, {"top_eV": 1.61, "neighbours_at_the_top_Å": "O 1.92, O 2.00, O 2.09, O 2.56", "next_site_eV": 1.16, "neighbours_there_Å": "O 1.95, O 1.97, O 2.07, O 2.31", "guest_moves_Å": 2.4, "film's_largest_move_Å": 0.9, "lesser_sites_passed": 1}], "film's_bonds_changed_at_the_end": {"broken": {"Ti–O": 1}, "made": {"Ti–O": 1}}, "lasting_change_in_the_film_eV": -1.73}}}, "run_times": ["further relaxations at one charge, in r²SCAN at the searches' cutoff, in our DFT code, 2 runs (109 atoms): 121 to 282 s each on one H100.", "a stretch of the search for hops, in r²SCAN at the searches' cutoff, in our DFT code, 8 runs (109 atoms): 371 to 3,514 s each on one H100.", "searches for saddles and their ends with a learned potential, and not DFT, 6 runs (109 atoms): 280 to 584 s each on one shared H100.", "saddles from proposed paths, in r²SCAN at the searches' cutoff, in our DFT code, 3 runs (109 atoms): 252 to 945 s each on one H100.", "relaxations of the film with the guest taken out, in r²SCAN at the searches' cutoff, in our DFT code, 4 runs (108 atoms): 189 to 551 s each on 4 vCPUs (AMD EPYC 9755).", "single points in r²SCAN, with the search for lower states, in our DFT code, 9 runs (108 to 109 atoms): 176 to 2,140 s each on 8 vCPUs (AMD EPYC 9755).", "single points in r²SCAN, then r²SCAN+rVV10, then PBEsol, with the search for lower states, in our DFT code, 5 runs (109 atoms): 270 to 1,550 s each on 8 vCPUs (AMD EPYC 9755).", "single points in HSE06, then DD-PBE0, with the search for lower states, in our DFT code (109 atoms): 2,246 s on 16 vCPUs (AMD EPYC 9755).", "single points in HSE06, then DD-PBE0, with the search for lower states, in our DFT code, 4 runs (109 atoms): 43 to 81 s each on one H100."]}